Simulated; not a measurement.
{"formula": "RbAlBP2O8(OH)", "space_group": "P2_1/c", "property": "spin–orbit splittings at the band edges", "method": {"name": "r²SCAN with spin–orbit coupling", "program": "dft", "known_error": "In our tests on 11 semiconductors with no atom heavier than tellurium, r²SCAN's split-off energies were typically 5% under the measured ones (in Carrier and Wei, arXiv:cond-mat/0403409), while its gaps are usually too narrow, and its spin splittings have had only one test against measurement (Sakano et al., arXiv:1205.3005)."}, "notes": ["The bands, and so the gap, were made self-consistent with spin–orbit coupling, with no atom moved.", "The crystal has an inversion, which with time reversal keeps every level twofold, so no band's spins are split.", "Coordinates of k are in the reciprocal axes of the conventional cell.", "The remaining notes are on the crystal's structure and ground state.", "The gap in r²SCAN is typically 20 to 30% too narrow, by our tests."], "structure": {"cell": {"a": 9.281, "b": 8.411, "c": 9.417, "beta": 103.74}, "sites": [["Rb", "4e", 0.19, 0.1078, 0.0608], ["Al", "4e", 0.2016, 0.6532, 0.9322], ["H", "4e", 0.3907, 0.0639, 0.5004], ["B", "4e", 0.3351, 0.0514, 0.7001], ["P", "4e", 0.0704, 0.565, 0.2056], ["P", "4e", 0.414, 0.7639, 0.2231], ["O", "4e", 0.0789, 0.5132, 0.8049], ["O", "4e", 0.0809, 0.6541, 0.0677], ["O", "4e", 0.1029, 0.6698, 0.3416], ["O", "4e", 0.1909, 0.0717, 0.7339], ["O", "4e", 0.3061, 0.0369, 0.5382], ["O", "4e", 0.3432, 0.6304, 0.8179], ["O", "4e", 0.3422, 0.719, 0.5622], ["O", "4e", 0.4176, 0.1961, 0.7491], ["O", "4e", 0.4162, 0.5872, 0.2727]], "relaxed_in": "r²SCAN", "starting_structure": "a measured one from the Crystallography Open Database"}, "values": {"r²SCAN_gap_without_the_coupling_eV": 6.08, "r²SCAN_gap_with_the_coupling_eV": 6.08, "valence_top_at": "zone-boundary point k = (0.5, 0, 0)", "conduction_bottom_at": "Γ", "valence_spin_splitting_meV": 0, "valence_spin_splitting_coefficient_α_eV_Å": 0, "conduction_spin_splitting_meV": 0, "conduction_spin_splitting_coefficient_α_eV_Å": 0}, "ground_state": {"method": "r²SCAN", "program": "dft", "energy_above_hull_meV_per_atom": 0, "magnetic_order": "none"}, "notes_on_the_results": {"notes": ["Without the coupling, neither edge is a threefold level that lies clear of the other bands, so no split-off energy is given."]}, "run_times": {"this_property": ["r²SCAN+SOC single point with band energies (60 atoms, 18 k-points, with a search for the band edges over many further k-points): 50 s on 16 vCPUs (AMD EPYC)."]}}